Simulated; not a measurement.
{"step": "cyclo[CCCH2CH2CHCHCH2CH]* → cyclo[CCCH2CHCHCHCH2CH]* + H*", "face": "Rh(211)", "about": "Part of a network of reactions for the thermal atomic layer deposition of Rh on itself. The slab was cut from the crystal at rev-vdW-DF2's lattice (a = 3.811 Å), and is 8.4 Å thick, with its lowest 50% of atoms held. It has (111) terraces three atoms wide, between (100) steps. In rev-vdW-DF2's tests of this slab with Cl, CO and an adatom, a finer k-mesh than the energies' moved an energy of adsorption by up to 0.02 eV (1.3%), a wider cell (where the site was the same) by 0.006 eV (0.4%), and more held layers by 0.03 eV (1.7%), where the percentages are of those energies' mean size. The clean slab has no moment in rev-vdW-DF2, but r²SCAN+rVV10 has a magnetic state that is 2 meV an atom lower, which isn't used.", "method": "Plane-wave PAW DFT in our DFT code. rev-vdW-DF2 made the structures and vibrations, from starts that learned potentials proposed, and r²SCAN+rVV10, optB88-vdW and RPBE are single points on those structures. optB88-vdW is close kin to rev-vdW-DF2, so their agreement shows little, and RPBE has no dispersion, so it binds large fragments too weakly. A star marks what is adsorbed. Each fragment is alone in its cell on a clean face, where a film that grows is crowded and rough. Energies are electronic, with no zero-point energy unless they say so. The slab is Rh72, with its lowest 36 atoms held, in a cell of 1.07 nm² by 25 Å, with a dipole correction. Its k-mesh is 2×2 shifted for structures and 3×3 for energies, which are extrapolated from a Gaussian smearing of 0.2 eV. Each energy had a search for lower electronic states. rev-vdW-DF2's also tested for a magnet, and the other methods have spin only where it found one. Wavenumbers are with the slab held still, so by the reduced mass the stretch of a bond to one of its atoms is too low, by up to about half where that atom is much the lighter. Reactants and products are each at their lowest found, and apart, from runs that aren't among those timed here. Atoms count as bonded within 1.22 times the sum of their covalent radii plus 0.1 Å, and hollows of different stacking aren't told apart.", "search": "The learned potential PET-MAD began 18 scans and 40 guesses with the bonds half made, and refined the lowest, which it also tried at 24 other places. Another learned potential climbed from 32 copies of the lowest tops. DFT tried 4 of the lowest paths, and a lower one may exist. Moves between sites and conformers are taken to be faster than the step. One calculator jumped between all these structures, which is the likely cause of any warning on its trajectory's energy.", "known_errors": ["Against 15 barriers of small molecules on Ru, Rh, Ir and NiAl, derived from measurements (three are those of functionals that match molecular beams, one of them RPBE), the mean absolute error was 0.41 eV (46% of the mean size) in rev-vdW-DF2, 0.50 (55%) in r²SCAN+rVV10, 0.35 (39%) in optB88-vdW and 0.16 (18%) in RPBE. On average rev-vdW-DF2 put the 7 from the gas 0.56 eV (77%) too low, the 5 splittings on the surface 0.29 eV (31%) too low and the 3 recombinations 0.28 eV (22%) too high. In rev-vdW-DF2, 29 differences between them of over 0.2 eV (0.87 on average) were 58% off, and 86% had the right sign. So rev-vdW-DF2 missed our pass mark (0.2 eV and 25%, with differences under 50% off and 85% right in sign). RPBE met it. Trends between faces are barely tested. No measured case had a halogen, a precursor or a large ligand, or was on Mo or a silicide.", "A random 162 steps were searched again on PET-MAD alone, about three times as hard and from another seed. In rev-vdW-DF2 its top was over 0.1 eV lower (about 14% of a typical barrier) in 24, and that much higher in 11. Only 10 of the lower ones were converged saddles that lead to the products, and those were at most 0.5 eV lower.", "As a test of the program alone, VASP made r²SCAN+rVV10 single points on the same structures for 1099 steps of smaller fragments without spin. Its barriers differed from our DFT code's by a mean 0.004 eV (0.6% of their mean size), and by at most 0.03."], "outcome": "The top is a saddle that was converged on DFT's forces, with a negative curvature along its mode. DFT relaxations from its two sides gave the structures before and after it. Those could stop at 0.05 eV/Å, so either may be a shelf and no true minimum.", "top_above_the_reactants_eV": {"rev-vdW-DF2": 0.66, "r²SCAN+rVV10": 0.71, "optB88-vdW": 0.73, "RPBE": 0.76, "range": "0.10 eV, 14% of their mean size (0.07 eV without RPBE)"}, "reaction_energy_eV": {"rev-vdW-DF2": -0.09, "r²SCAN+rVV10": -0.09, "optB88-vdW": -0.05, "RPBE": 0.01, "range": "0.10 eV, of values near zero (0.04 eV without RPBE)", "signs": "too near zero to tell"}, "rates": {"about": "By transition-state theory, at kT/h over the highest in free energy of the top and the two sides, with no tunnelling, diffusion or count of equivalent paths. Where two fragments meet, a constant is per site, and is to be multiplied by both coverages. The adsorbate's atoms vibrate harmonically on a rigid slab, with imaginary modes and those under 50 cm⁻¹ raised to that, which understates the entropy of what is loosely bound.", "°C": [200, 300, 400], "forward": {"rev-vdW-DF2_zero_point_change_to_the_top_eV": -0.16, "rev-vdW-DF2_prefactor_over_the_top_at_300_°C_per_s": "5.0e+12", "log10_rate_constant_per_s": {"rev-vdW-DF2": [7.3, 8.3, 9.0], "r²SCAN+rVV10": [6.7, 7.8, 8.6], "optB88-vdW": [6.6, 7.7, 8.5], "RPBE": [6.3, 7.4, 8.3], "range": [1.0, 0.9, 0.7], "range_without_RPBE": [0.7, 0.6, 0.5]}}, "backward": {"rev-vdW-DF2_zero_point_change_to_the_top_eV": -0.01, "rev-vdW-DF2_prefactor_over_the_top_at_300_°C_per_s": "5.0e+12", "log10_rate_constant_per_s": {"rev-vdW-DF2": [4.8, 6.2, 7.2], "r²SCAN+rVV10": [4.2, 5.7, 6.7], "optB88-vdW": [4.5, 5.9, 7.0], "RPBE": [4.8, 6.2, 7.2], "range": [0.6, 0.5, 0.5], "range_without_RPBE": [0.6, 0.5, 0.5]}}}, "in_rev-vdW-DF2": {"apart": {"cyclo[CCCH2CH2CHCHCH2CH]*": "C to 2 Rh (×2); C to 1 Rh (×3)", "cyclo[CCCH2CHCHCHCH2CH]*": "C to 2 Rh (×2); C to 1 Rh (×4)", "H*": "H to 2 Rh"}, "along_the_path": {"before": {"eV_against_the_top_on_the_structures_mesh": -0.66, "parting_C6–H8_Å": 1.1, "bonded": "C to 2 Rh (×2); C to 1 Rh (×3)"}, "top": {"eV_against_the_top_on_the_structures_mesh": 0.0, "parting_C6–H8_Å": 1.36, "bonded": "C to 3 Rh; C to 2 Rh; C to 1 Rh (×4); H to 1 Rh"}, "after": {"eV_against_the_top_on_the_structures_mesh": -0.63, "parting_C6–H8_Å": 3.19, "bonded": "C to 2 Rh (×2); C to 1 Rh (×4); H to 2 Rh"}}, "at_the_top": {"bonds_to_the_slab_Å": {"C1–Rh(s)": [2.0, 2.27, 2.54], "C2–Rh(s)": [2.08, 2.12], "C6–Rh(s)": [2.28], "H8–Rh(s)": [1.79], "C9–Rh(s)": [2.14], "C11–Rh(s)": [2.18], "C16–Rh(s)": [2.17]}, "own_bonds_Å": {"C1–C2": 1.42, "C2–C3": 1.52, "C3–C6": 1.54, "C6–H8": 1.36, "C6–C9": 1.48, "C9–C11": 1.45, "C11–C13": 1.52, "C1–C16": 1.43, "C13–C16": 1.51}, "bader_charge_e": -0.36, "bader_charges_e": {"C1": -0.21, "C2": -0.18, "C3": 0.06, "C6": -0.07, "C9": -0.09, "C11": -0.07, "C13": 0.06, "C16": -0.08}, "work_function_eV": {"clean": 5.15, "with_it": 4.12}, "d_band_centre_of_the_bonded_atoms_when_clean_eV": -1.76, "largest_move_of_a_slab_atom_Å": 0.21, "wavenumbers_cm-1": "431i 112 134 161 238 272 298 304 342 369 379 409 498 565 607 662 683 737 755 785 813 830 853 899 941 979 1004 1042 1087 1120 1128 1160 1182 1234 1236 1287 1306 1339 1372 1383 1403 1431 1456 2906 2916 2949 2959 2983 2990 2994 3028", "structure_Å": "C1 0.00 0.00 0.50; C2 1.30 -0.57 0.56; C3 1.84 -1.21 1.83; H4 2.93 -1.34 1.73; H5 1.68 -0.54 2.69; C6 1.23 -2.59 2.09; H7 1.81 -3.17 2.83; H8 1.78 -3.37 1.11; C9 -0.21 -2.89 2.17; H10 -0.43 -3.91 2.52; C11 -1.32 -1.97 2.26; H12 -2.25 -2.45 2.57; C13 -1.15 -0.53 2.73; H14 -2.06 -0.21 3.26; H15 -0.30 -0.37 3.41; C16 -1.07 0.24 1.42; H17 -1.64 1.17 1.32; Rh(s) -0.38 0.28 -1.44; Rh(s) 2.05 1.07 -0.54; Rh(s) -1.75 -1.41 0.19; Rh(s) 1.72 -1.45 -1.28; Rh(s) 0.29 -3.24 0.12"}}, "run_times": ["a search for a fragment's poses with the learned potential PET-MAD (89 atoms): 685 s on 16 vCPUs (AMD EPYC).", "a search for a step's saddles with the learned potential PET-MAD (89 atoms): 1,228 s on 16 vCPUs (Intel Xeon).", "rev-vdW-DF2 search for a saddle and its ends in our DFT code, with the learned potential PET-MAD choosing the steps, 2 runs (89 atoms): 1,685 to 2,038 s each on 16 vCPUs (AMD EPYC, Intel Xeon).", "rev-vdW-DF2 relaxation of a slab in our DFT code (72 atoms): 34 s on 16 vCPUs (AMD EPYC).", "rev-vdW-DF2 single point on a slab in our DFT code, with a search for lower electronic states, 3 runs (72 to 89 atoms): 25 to 815 s each on 16 vCPUs (AMD EPYC, Intel Xeon).", "r²SCAN+rVV10 single point on a slab in our DFT code, with a search for lower electronic states, 2 runs (72 to 89 atoms): 122 to 166 s each on 16 vCPUs (AMD EPYC).", "optB88-vdW single point on a slab in our DFT code, with a search for lower electronic states, 2 runs (72 to 89 atoms): 38 to 85 s each on 16 vCPUs (AMD EPYC, Intel Xeon).", "RPBE single point on a slab in our DFT code, with a search for lower electronic states, 2 runs (72 to 89 atoms): 29 to 45 s each on 16 vCPUs (AMD EPYC).", "searches for saddles and their ends with a learned potential, and not DFT (89 atoms): 17 s on one shared H100.", "rev-vdW-DF2 force constants of an adsorbate by finite differences in our DFT code, 3 runs (89 atoms): 551 to 2,153 s each on 16 vCPUs (AMD EPYC, Intel Xeon)."]}